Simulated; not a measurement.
{"series": "A metal's adatom takes a ligand from the terrace and desorbs (the metal and its face: Ru on RuAl(110); the atoms of that element that it already has: 2; its other ligands, which are O atoms: 0; the atoms of that element on the cell's terrace: 1)", "what_changes": "the element that it takes", "about": "These values are gathered from the members' own records, and the series may have further members that aren't given here. A pair of members is compared in the methods that have both. The methods disagree on it if two put it in opposite orders, each by more than any stated margin, and it's otherwise too close to tell if one is within that margin. Signs are counted likewise. A percentage is null where the mean size is within the margin. Agreement between methods doesn't show that they're right.", "quantities": [{"quantity": "the barrier to the ligand's uptake, from the lowest earlier minimum, in eV", "methods_and_checks": ["Plane-wave PAW DFT on slabs in the DFT code, with no zero-point terms. A learned potential proposed the structures, r²SCAN+rVV10 converged them, and any other method is a single point on those. This sort of step hasn't been checked against measurements. In a related check of 14 measured bonds of H, O, Cl and I atoms to metals, r²SCAN+rVV10 overbound by a mean 12% (28% in the four with a halogen), where RPBE erred by 5%. RPBE has no dispersion term, so can put a state that dispersion binds, as it does a large adsorbed molecule, far too high. The methods' agreement is therefore also counted without it. Each member's path starts from just one arrangement. So a difference of several tenths of an eV, or as much as a barrier itself, may only reflect the side from which the ligand comes, or a missed path."], "members": [{"member": "F", "note": "Its own record lists a doubt. The barrier counts from before a move of 1.6 Å to the path's start, whose own saddle wasn't located. Its path ends 0.60 eV above the lowest adsorbed product found. ", "r²SCAN+rVV10": 0.95, "rev-vdW-DF2": 0.9, "RPBE": 0.86}, {"member": "Cl", "note": "Its own record lists a doubt. The barrier's saddle is that of the approach across the terrace, with the new bond's atoms still 4.1 Å apart. The new bond forms over another saddle than the barrier's, which r²SCAN+rVV10 puts at +0.45 eV from the surface before the step.", "r²SCAN+rVV10": 0.52, "rev-vdW-DF2": 0.56, "RPBE": 0.57}], "agreement": {"margin": 0.03, "all methods but RPBE": {"on_each_member's_sign": {"agree": 2, "disagree": 0}, "on_each_pair's_order": {"agree": 1, "disagree": 0}}, "all methods": {"on_each_member's_sign": {"agree": 2, "disagree": 0}, "on_each_pair's_order": {"agree": 1, "disagree": 0}}, "rev-vdW-DF2 against r²SCAN+rVV10": {"on_each_member's_sign": {"agree": 2, "disagree": 0}, "on_each_pair's_order": {"agree": 1, "disagree": 0}, "mean_difference": -0.005, "mean_absolute_difference_as_percent_of_the_mean_size": 6.1, "mean_absolute_difference_in_changes_between_members_as_percent_of_their_mean_size": 20.9}, "RPBE against r²SCAN+rVV10": {"on_each_member's_sign": {"agree": 2, "disagree": 0}, "on_each_pair's_order": {"agree": 1, "disagree": 0}, "mean_difference": -0.02, "mean_absolute_difference_as_percent_of_the_mean_size": 9.5, "mean_absolute_difference_in_changes_between_members_as_percent_of_their_mean_size": 32.6}}}, {"quantity": "the reaction energy of the ligand's uptake, to the lowest adsorbed product found, in eV", "methods_and_checks": ["Plane-wave PAW DFT on slabs in the DFT code, with no zero-point terms. A learned potential proposed the structures, r²SCAN+rVV10 converged them, and any other method is a single point on those. This sort of step hasn't been checked against measurements. In a related check of 14 measured bonds of H, O, Cl and I atoms to metals, r²SCAN+rVV10 overbound by a mean 12% (28% in the four with a halogen), where RPBE erred by 5%. RPBE has no dispersion term, so can put a state that dispersion binds, as it does a large adsorbed molecule, far too high. The methods' agreement is therefore also counted without it."], "members": [{"member": "F", "note": "Its own record lists a doubt.", "r²SCAN+rVV10": 0.21, "rev-vdW-DF2": 0.12, "RPBE": -0.06}, {"member": "Cl", "note": "Its own record lists a doubt.", "r²SCAN+rVV10": 0.38, "rev-vdW-DF2": 0.49}]}, {"quantity": "the desorption energy of the lowest adsorbed product found, in eV", "methods_and_checks": ["Plane-wave PAW DFT on slabs in the DFT code, with no zero-point terms. A learned potential proposed the structures, r²SCAN+rVV10 converged them, and any other method is a single point on those. This sort of step hasn't been checked against measurements. In a related check of 14 measured bonds of H, O, Cl and I atoms to metals, r²SCAN+rVV10 overbound by a mean 12% (28% in the four with a halogen), where RPBE erred by 5%. RPBE has no dispersion term, so can put a state that dispersion binds, as it does a large adsorbed molecule, far too high. The methods' agreement is therefore also counted without it."], "members": [{"member": "F", "note": "Its own record lists a doubt.", "r²SCAN+rVV10": 5.19, "rev-vdW-DF2": 5.32, "RPBE": 3.95}, {"member": "Cl", "note": "Its own record lists a doubt.", "r²SCAN+rVV10": 5.05, "rev-vdW-DF2": 4.94, "RPBE": 3.08}], "agreement": {"margin": 0.03, "all methods but RPBE": {"on_each_member's_sign": {"agree": 2, "disagree": 0}, "on_each_pair's_order": {"agree": 1, "disagree": 0}}, "all methods": {"on_each_member's_sign": {"agree": 2, "disagree": 0}, "on_each_pair's_order": {"agree": 1, "disagree": 0}}, "rev-vdW-DF2 against r²SCAN+rVV10": {"on_each_member's_sign": {"agree": 2, "disagree": 0}, "on_each_pair's_order": {"agree": 1, "disagree": 0}, "mean_difference": 0.01, "mean_absolute_difference_as_percent_of_the_mean_size": 2.3, "mean_absolute_difference_in_changes_between_members_as_percent_of_their_mean_size": 171.4}, "RPBE against r²SCAN+rVV10": {"on_each_member's_sign": {"agree": 2, "disagree": 0}, "on_each_pair's_order": {"agree": 1, "disagree": 0}, "mean_difference": -1.6, "mean_absolute_difference_as_percent_of_the_mean_size": 31.3, "mean_absolute_difference_in_changes_between_members_as_percent_of_their_mean_size": 521.4}}}, {"quantity": "the reaction energy, to the product in the gas, in eV", "methods_and_checks": ["Plane-wave PAW DFT on slabs in the DFT code, with no zero-point terms. A learned potential proposed the structures, r²SCAN+rVV10 converged them, and any other method is a single point on those. This sort of step hasn't been checked against measurements. In a related check of 14 measured bonds of H, O, Cl and I atoms to metals, r²SCAN+rVV10 overbound by a mean 12% (28% in the four with a halogen), where RPBE erred by 5%. RPBE has no dispersion term, so can put a state that dispersion binds, as it does a large adsorbed molecule, far too high. The methods' agreement is therefore also counted without it."], "members": [{"member": "F", "note": "Its own record lists a doubt.", "r²SCAN+rVV10": 5.4, "rev-vdW-DF2": 5.43, "RPBE": 3.9}, {"member": "Cl", "note": "Its own record lists a doubt.", "r²SCAN+rVV10": 5.43, "rev-vdW-DF2": 5.43, "RPBE": 3.66}], "agreement": {"margin": 0.03, "all methods but RPBE": {"on_each_member's_sign": {"agree": 2, "disagree": 0}, "on_each_pair's_order": {"agree": 0, "disagree": 0, "too_close_to_tell": 1}}, "all methods": {"on_each_member's_sign": {"agree": 2, "disagree": 0}, "on_each_pair's_order": {"agree": 0, "disagree": 0, "too_close_to_tell": 1}}, "rev-vdW-DF2 against r²SCAN+rVV10": {"on_each_member's_sign": {"agree": 2, "disagree": 0}, "on_each_pair's_order": {"agree": 0, "disagree": 0, "too_close_to_tell": 1}, "mean_difference": 0.015, "mean_absolute_difference_as_percent_of_the_mean_size": 0.3, "mean_absolute_difference_in_changes_between_members_as_percent_of_their_mean_size": null}, "RPBE against r²SCAN+rVV10": {"on_each_member's_sign": {"agree": 2, "disagree": 0}, "on_each_pair's_order": {"agree": 0, "disagree": 0, "too_close_to_tell": 1}, "mean_difference": -1.64, "mean_absolute_difference_as_percent_of_the_mean_size": 30.2, "mean_absolute_difference_in_changes_between_members_as_percent_of_their_mean_size": null}}}]}